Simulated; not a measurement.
{"formula": "Y2(CN2)NI", "space_group": "Cmmm", "property": "spin–orbit splittings at the band edges", "method": {"name": "r²SCAN with spin–orbit coupling", "program": "dft", "known_error": "In our tests on 11 semiconductors with no atom heavier than tellurium, r²SCAN's split-off energies were typically 5% under the measured ones (in Carrier and Wei, arXiv:cond-mat/0403409), while its gaps are usually too narrow, and its spin splittings have had only one test against measurement (Sakano et al., arXiv:1205.3005)."}, "notes": ["The bands, and so the gap, were made self-consistent with spin–orbit coupling, with no atom moved.", "The crystal has an inversion, which with time reversal keeps every level twofold, so no band's spins are split.", "Coordinates of k are in the reciprocal axes of the conventional cell.", "The remaining notes are on the crystal's structure and ground state.", "The gap in r²SCAN is typically 20 to 30% too narrow, by our tests."], "structure": {"cell": {"a": 9.369, "b": 13.372, "c": 3.804}, "sites": [["Y", "4g", 0.2278, 0, 0], ["Y", "4j", 0, 0.3702, 0.5], ["C", "4e", 0.25, 0.25, 0], ["N", "4h", 0.3487, 0, 0.5], ["N", "8p", 0.1708, 0.3234, 0], ["I", "4j", 0, 0.1307, 0.5]], "relaxed_in": "r²SCAN", "starting_structure": "a guess, made by putting other elements into a structure that a learned potential had relaxed, and scaling its cell"}, "values": {"r²SCAN_gap_without_the_coupling_eV": 2.06, "r²SCAN_gap_with_the_coupling_eV": 2.06, "valence_top_at": "zone-boundary point k = (0, 0, 0.5)", "conduction_bottom_at": "zone-boundary point k = (0, 1, 0)", "valence_spin_splitting_meV": 0, "valence_spin_splitting_coefficient_α_eV_Å": 0, "conduction_spin_splitting_meV": 0, "conduction_spin_splitting_coefficient_α_eV_Å": 0}, "ground_state": {"method": "r²SCAN", "program": "dft", "energy_above_hull_meV_per_atom": 5, "magnetic_order": "none"}, "notes_on_the_results": {"notes": ["Without the coupling, neither edge is a threefold level that lies clear of the other bands, so no split-off energy is given."]}, "run_times": {"this_property": ["r²SCAN+SOC single point with band energies (14 atoms, 40 k-points, with a search for the band edges over many further k-points): 11 s on 16 vCPUs (Intel Xeon)."]}}